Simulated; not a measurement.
{"formula": "Sn2TeSe6", "space_group": "C2/m", "property": "point defect", "of": {"defect": "interstitial Se"}, "method": {"name": "DD-RSH-CAM supercell at one k-point, with the atoms held where r²SCAN+rVV10 left them after a search in PBEsol, and corrected for its size", "program": "VASP 6.6.1, with our DFT code for the band gap and the permittivities, our DFT code for the step to the valence-band top, and pydefect 0.10.1 for the correction", "known_error": "This sort of defect wasn't checked systematically, but donors' levels deeper than 0.1 eV were 0.4 eV from measured ones on average, and anion vacancies' 0.2 eV. Any check of this hybrid's levels against measurement, here or in the notes, used r²SCAN's step from the supercell's highest filled level to the valence-band top. None was repeated with the hybrid's own step, which is used here. That step is calculated in our DFT code, and is taken to be the same in VASP."}, "notes": ["Charges from +4 to −2 were calculated, in a supercell of 54 atoms whose images lie 11.6 Å apart. There, at one mean-value k-point, away from Γ, VASP relaxed 23 defect structures with PBEsol, and then, with r²SCAN+rVV10, the best at each charge that the defect held. A relaxation stops, often at its first step in the second functional, once it is predicted to gain under 4 meV more in the first or 8 meV in the second, and that gain is counted. One that runs out of steps may have up to 50 meV left. The size correction (after Kumagai and Oba) uses a static permittivity of 9 to 66 by axis.", "Only its likeliest places were calculated, so a lower one may have been missed. Only the nearest neighbours are listed, so longer bonds may be left out."], "caution": "Some of these results are doubtful; see the notes after them.", "structure": {"cell": {"a": 16.674, "b": 3.864, "c": 7.734, "beta": 103.06}, "sites": [["Sn", "4i", 0.3327, 0, 0.6649], ["Te", "2a", 0, 0, 0], ["Se", "4i", 0.1725, 0, 0.0898], ["Se", "4i", 0.166, 0, 0.5824], ["Se", "4i", 0.5002, 0, 0.7376]], "relaxed_in": "r²SCAN+rVV10", "starting_structure": "a calculated one from the Alexandria database"}, "values": {"host_band_gap_eV": 0.63, "stable_charges": [4, 2, 0], "further_charges_may_be_stable": true, "transition_levels": [{"charges": "+4/+2", "above_valence_band_eV": null, "below_conduction_band_eV": null}, {"charges": "+2/0", "above_valence_band_eV": 0.32, "below_conduction_band_eV": 0.31}]}, "ground_state": {"method": "r²SCAN+rVV10", "program": "our DFT code", "energy_above_hull_meV_per_atom": 8, "magnetic_order": "none"}, "notes_on_the_results": {"notes": ["VASP then ran DD-RSH-CAM on six of the defect's structures and on the perfect cell, with the atoms held. Those are the states that were stable in r²SCAN or might become so, and the hybrid hasn't tested any other charge. The valence-band top is the perfect cell's highest level, moved by DD-RSH-CAM's own step from its k-point to the true top, and the gap of 0.6 eV is DD-RSH-CAM's by our DFT code. These values leave out spin–orbit coupling, which hardly changes the ground state's gap. The step from the perfect cell's highest filled level to the valence-band top is 0.41 eV, by two DD-RSH-CAM runs in our DFT code on r²SCAN+rVV10's structures: the perfect supercell at its one k-point, and the crystal's own cell on a k-mesh. Having only one k-point shifts that level, usually downwards through the exact exchange, and counting the step from it cancels that error. DD-RSH-CAM's share of exact exchange falls from 100% at short range to 8% at long range, which is the inverse of the crystal's electronic permittivity, and is half way between at 0.4 Å.", "As the Fermi level rises through the gap, the defect's charge goes from +4 to +2, then 0. A charge between +4 and +2 may be stable too. (+2/0) lies 0.32 eV above the valence-band top and 0.31 eV below the conduction-band bottom. It takes more than one electron at once (negative U), and there the charge +1 lies 0.28 eV higher by a hydrogen-like estimate. No negative state was found to be stable in the gap (though the crossing (0/−1) lies only 0.37 eV inside the conduction band).", "At a charge of 0, it has 1 Se at 2.36 Å and 1 Sn at 2.62 Å, and one Se atom has moved 1.3 Å away from it. At a charge of +2, it has 5 Se at 2.46 to 2.98 Å. At a charge of +4, it has 6 Se at 2.57 to 2.80 Å.", "That near the valence-band top, and at so high a charge, (+4/+2) may not lie in the gap at all, given the error of the correction for the cell's size. The search stops at a charge of +4, though the defect has more electrons to lose. So a level may be missing where the Fermi level is low.", "At one or more charges, the potentials at the distant atoms, on which the correction for the supercell's size is aligned, disagree among themselves. So that correction is unusually uncertain there, and the values that it's likeliest to spoil aren't given.", "The remaining notes are on the crystal's structure and ground state.", "In r²SCAN+rVV10, a gap as narrow as this crystal's is often half the real one, or less."]}, "run_times": {"this_property": ["Our DFT code, r²SCAN DFPT permittivity and Born charges with their ground state (9 atoms, 96 k-points, 288-point k-mesh for the density and further k-points of its own for the field's response): 2.0 min on 16 vCPUs (AMD EPYC).", "Our DFT code, RPA@r²SCAN dielectric matrix at one q-point with its ground state (9 atoms, 3 k-points, 1,012 empty bands, 150 eV screening cutoff): 17 s on 16 vCPUs (Intel Xeon).", "Our DFT code, DD-RSH-CAM single point (9 atoms, 80 k-points): 4.4 min on 16 vCPUs (Intel Xeon).", "Our DFT code, DD-RSH-CAM's screened stand-in single point with band energies (9 atoms, 80 k-points, bands at 6 k-points): 5.5 min on 16 vCPUs (Intel Xeon).", "Our DFT code, r²SCAN single point, 2 runs (9 atoms): 8 s (36 k-points) and 15 s (160 k-points) on 4 vCPUs (AMD EPYC).", "Our DFT code, r²SCAN single point with band energies (9 atoms, 96 k-points, bands at 170 k-points): 19 s on 16 vCPUs (AMD EPYC).", "Our DFT code, r²SCAN single point with band energies (9 atoms, 96 k-points, bands at 53 k-points): 19 s on 4 vCPUs (AMD EPYC).", "Our DFT code, HSE06 single point with band energies (9 atoms, 80 k-points, bands at 6 k-points): 4.0 min on 16 vCPUs (Intel Xeon).", "Our DFT code, r²SCAN single point with band energies (9 atoms, 96 k-points, bands at 4 k-points): 20 s on 4 vCPUs (Intel Xeon).", "Our DFT code, r²SCAN DFPT Γ-point phonons, permittivity and Born charges with their ground state (9 atoms, 96 k-points, 288-point k-mesh for the density and further k-points of its own for the field's response): 4.3 min on 16 vCPUs (Intel Xeon).", "pydefect, finite-size charge corrections, 27 runs: 2 to 3 s each on 4 vCPUs, summing to 55 s.", "Our DFT code, DD-RSH-CAM single point of the perfect supercell for the step to the valence-band top (54 atoms, 1 k-point): 2.1 min on 16 vCPUs (Intel Xeon).", "Our DFT code, DD-RSH-CAM single point with band edges for the step to the valence-band top (9 atoms, 84 k-points): 1.9 min on 16 vCPUs (Intel Xeon).", "Its runs, timed or not, include those on the perfect crystal, and the semilocal search for the defect's structures."]}}